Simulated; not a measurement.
{"material": "amorphous SiO₂/largely crystalline HfO₂ with an oxide layer of 75% Zr and 25% Lu", "family": "dipole layers between amorphous silica and largely crystalline hafnia", "design": {"dopant": "Zr", "codopant": "Lu", "share": 25}, "added_cations_1e14_per_cm2": {"Lu": 1.81, "Zr": 5.44}, "method": "Learned potentials made this structure. NEP89 quenched the two films, and PET-MAD relaxed them, and then, with every mass set to 25 u, melted the middle of the stack at 5000 K, held it at 3200 K for 4.5 ps, cooled it to 1400 K in 9 ps and then to 100 K, and relaxed it. r²SCAN at 500 eV (PAW, Γ point, dipole correction) then relaxed it for up to 12 steps, towards 0.12 eV/Å. Atoms tagged 0 stayed where the potentials put them, and those tagged 2 moved as one body. The undoped stacks' and crystalline oxides' values were calculated beforehand in the DFT code, with the same PAW files. A threshold shift is the vacuum step of a blank, which is the same stack with a layer of HfO₂, less this stack's.", "check_against_measurements": "This method missed its check: for six elements, differences between mean shifts were 0.32 V off, where 0.25 was allowed and predicting no change gives 0.44. That supports a large change's direction, and not its size. The other quantities are unchecked. No measured shift was compared for Lu. No measured shift was compared for Zr.", "limits": "There is no silicon channel, gate metal or fixed charge, and the layer was put at the interface by hand. The potentials have no explicit long-range electrostatics. PET-MAD's energies favour large dipoles more than r²SCAN's do, so it probably exaggerates differences between layers. The slab's free faces can set its gap. The melt's height is fixed by an assumed volume for each oxide, which the added thickness mostly repeats.", "note": "This is one small glass. Its step scatters from glass to glass by 0.6 to 1.2 V, depending on the layer, so only the mean of many is a prediction. A state's shares are as the DFT code divides it among the atoms, and another division would give other shares.", "zero_of_the_shifts": "The blank only adds HfO₂ to HfO₂, which should shift nothing, yet its vacuum step lies 0.26 ± 0.05 V from that of the stack with no layer, for an unknown cause. So the zero of these shifts is unsure by about that much, and those from the blank were mostly more negative than the measured ones. This layer's mean shift is negative from the blank and positive from the stack with no layer, so the calculation doesn't show which way it moves a threshold.", "threshold_shift_of_all_cells_V": {"mean": -0.093, "standard_error": 0.061, "cells": 127, "mean_from_the_stack_with_no_layer": 0.165}, "r2SCAN": {"vacuum_step_hafnia_less_silica_eV": -0.825, "slab_gap_eV": 4.047, "highest_filled_state_shares": {"Si": 0.0, "O": 0.93, "Hf": 0.02, "Zr": 0.02, "Lu": 0.03}, "lowest_empty_state_shares": {"Si": 0.02, "O": 0.42, "Hf": 0.34, "Zr": 0.22, "Lu": 0.0}, "threshold_shift_V": -0.954, "largest_force_left_eV_per_angstrom": 0.083, "dopants": {"Lu": {"effective_coordination_number": 4.71, "oxygen_bond_angstrom": 2.177, "share_of_its_oxygens_on_Si": 0.62, "share_of_its_oxygens_on_Hf": 0.25}, "Zr": {"effective_coordination_number": 5.07, "oxygen_bond_angstrom": 2.071, "share_of_its_oxygens_on_Si": 0.19, "share_of_its_oxygens_on_Hf": 0.74}}, "Si_O_Si_bridges": 43, "oxygens_on_one_Si": 10, "O_O_bonds": 0}, "structure_from_the_learned_potentials": {"cell_angstrom": [10.5, 10.5, 29.0], "elements": "Si O O Si O O O O O O O O O O Si O O O O Si O Si O Si O O O Si O O Si O Si Si O O O O O Si O O Si Si Si Si Si O O O O O O Si Si O O O Si Si Si Si O O O O O O Si Si O O O O O Hf O O Hf Hf O O O Hf Hf O Hf O Hf O O Hf O O O O O O O O O O Hf Hf O Hf O Hf Hf Hf O O Hf O O O O O O O O Hf O O O O O O Hf O O Hf O Hf Hf O Hf O Hf Hf Hf O O O Zr Lu O O O O O Lu O Zr Zr O O O O O O Zr Zr O Zr O O", "tags": "01100000110010110111111101010010011001101110101111100110110000110000011012222112121222122211122222122121112111112111221112112121122211112221212211111111111111111111111", "positions_angstrom": [[5.218, 5.362, 7.865], [1.377, 6.428, 11.018], [8.45, 3.463, 9.089], [4.324, 3.213, 5.976], [1.137, 1.319, 5.792], [6.629, 0.207, 5.995], [0.399, 10.289, 7.946], [4.559, 6.758, 7.306], [2.809, 4.745, 9.515], [2.474, 1.921, 13.037], [2.836, 3.386, 5.334], [2.194, 7.564, 6.522], [0.808, 8.718, 10.032], [7.838, 1.337, 8.112], [1.671, 3.586, 9.18], [10.286, 8.038, 12.49], [4.456, 1.588, 6.105], [8.822, 8.856, 9.473], [6.966, 7.226, 11.158], [8.239, 0.646, 11.959], [5.722, 5.513, 9.405], [4.7, 9.599, 9.227], [3.938, 10.249, 13.238], [6.228, 2.816, 11.649], [0.028, 6.51, 5.374], [9.415, 0.466, 13.007], [10.154, 7.907, 7.527], [1.035, 7.959, 11.45], [5.563, 3.87, 5.1], [4.366, 4.037, 7.399], [1.704, 3.002, 12.108], [4.326, 9.26, 6.154], [7.028, 4.199, 5.802], [9.319, 4.776, 8.936], [2.292, 8.586, 12.21], [3.38, 8.829, 8.518], [7.637, 2.713, 6.01], [8.433, 5.769, 9.863], [4.301, 10.04, 10.669], [1.472, 2.885, 6.071], [4.014, 6.377, 11.445], [1.186, 7.384, 14.684], [7.446, 8.642, 10.32], [0.607, 7.782, 6.204], [2.735, 5.556, 10.934], [0.201, 0.11, 6.325], [10.134, 7.506, 14.055], [6.621, 4.438, 11.587], [0.291, 3.347, 12.778], [7.216, 1.835, 12.567], [6.108, 8.707, 9.385], [1.792, 2.91, 7.662], [9.182, 0.542, 6.014], [6.918, 5.692, 10.503], [7.87, 2.058, 9.491], [9.522, 5.233, 7.423], [6.392, 2.264, 10.138], [1.712, 2.596, 10.496], [10.381, 8.952, 8.759], [7.81, 1.194, 6.51], [5.103, 0.162, 6.547], [3.623, 8.076, 7.093], [0.302, 4.414, 9.409], [8.789, 1.282, 10.567], [5.194, 0.178, 8.154], [0.514, 9.245, 5.49], [6.644, 5.122, 7.097], [0.252, 3.848, 5.598], [9.777, 5.136, 5.836], [3.982, 1.366, 13.315], [2.627, 4.407, 12.137], [8.309, 4.967, 5.114], [3.636, 9.867, 20.338], [5.418, 8.55, 22.075], [5.419, 5.831, 21.891], [1.921, 7.086, 23.472], [1.92, 5.832, 21.891], [0.136, 7.22, 19.899], [0.644, 8.661, 18.542], [5.416, 1.83, 23.464], [7.203, 9.772, 20.188], [3.666, 0.537, 23.829], [5.22, 10.119, 17.793], [7.167, 9.668, 22.361], [0.168, 4.423, 22.378], [1.915, 3.305, 22.082], [8.457, 8.095, 16.928], [7.164, 2.977, 23.898], [8.915, 1.83, 23.466], [8.917, 3.308, 22.085], [0.179, 10.084, 20.134], [0.023, 3.234, 17.6], [6.84, 1.738, 19.722], [7.167, 8.232, 23.894], [1.911, 0.582, 21.877], [8.922, 5.836, 21.897], [8.914, 0.583, 21.878], [1.92, 8.552, 22.074], [2.173, 7.334, 18.346], [0.165, 2.977, 23.9], [5.416, 0.579, 21.876], [9.204, 9.639, 17.986], [3.667, 4.42, 22.371], [2.078, 0.841, 19.778], [0.95, 2.226, 19.049], [5.391, 5.806, 19.746], [3.669, 8.234, 23.893], [1.778, 5.831, 19.739], [8.75, 0.436, 19.601], [7.208, 3.244, 18.5], [8.03, 3.56, 14.613], [3.621, 5.008, 20.214], [5.418, 7.084, 23.473], [7.773, 0.698, 15.356], [1.607, 4.752, 18.046], [8.891, 1.932, 18.261], [7.164, 0.536, 23.833], [3.671, 5.789, 23.845], [7.186, 4.729, 20.215], [9.5, 6.035, 13.983], [4.103, 7.547, 13.963], [3.668, 9.668, 22.357], [0.194, 4.666, 20.291], [1.969, 10.258, 18.064], [7.169, 5.789, 23.851], [6.115, 2.555, 16.925], [8.919, 8.555, 22.083], [0.12, 4.786, 16.113], [6.624, 2.258, 15.053], [5.418, 3.304, 22.079], [0.176, 5.789, 23.854], [1.914, 1.83, 23.465], [3.852, 6.243, 16.774], [5.37, 0.222, 19.705], [9.861, 4.098, 14.42], [10.264, 2.254, 15.762], [0.169, 9.67, 22.359], [0.163, 0.535, 23.834], [8.921, 7.087, 23.479], [1.645, 6.131, 16.498], [7.167, 4.422, 22.376], [6.59, 7.9, 16.309], [3.665, 2.978, 23.894], [0.172, 8.233, 23.893], [9.029, 5.836, 19.74], [4.481, 8.448, 12.029], [3.058, 2.552, 16.682], [8.924, 4.405, 18.227], [3.516, 9.288, 16.078], [8.038, 7.054, 18.571], [5.125, 7.563, 19.04], [3.977, 5.465, 13.7], [5.266, 4.214, 14.847], [4.831, 8.018, 17.106], [9.734, 0.418, 14.96], [10.428, 7.421, 17.091], [3.862, 1.51, 19.002], [4.814, 2.444, 12.32], [4.67, 1.512, 14.786], [9.272, 8.595, 14.953], [2.63, 4.901, 15.167], [4.253, 4.149, 16.534], [3.609, 0.701, 17.011], [5.586, 4.612, 18.172], [2.54, 9.016, 14.327], [1.144, 10.252, 14.962], [7.415, 9.771, 11.538]]}, "structure_after_r2SCAN": {"cell_angstrom": [10.5, 10.5, 29.0], "elements": "Si O O Si O O O O O O O O O O Si O O O O Si O Si O Si O O O Si O O Si O Si Si O O O O O Si O O Si Si Si Si Si O O O O O O Si Si O O O Si Si Si Si O O O O O O Si Si O O O O O Hf O O Hf Hf O O O Hf Hf O Hf O Hf O O Hf O O O O O O O O O O Hf Hf O Hf O Hf Hf Hf O O Hf O O O O O O O O Hf O O O O O O Hf O O Hf O Hf Hf O Hf O Hf Hf Hf O O O Zr Lu O O O O O Lu O Zr Zr O O O O O O Zr Zr O Zr O O", "tags": "01100000110010110111111101010010011001101110101111100110110000110000011012222112121222122211122222122121112111112111221112112121122211112221212211111111111111111111111", "positions_angstrom": [[5.218, 5.362, 7.865], [1.508, 6.485, 11.001], [8.58, 3.441, 9.082], [4.324, 3.213, 5.976], [1.137, 1.319, 5.792], [6.629, 0.207, 5.995], [0.399, 10.289, 7.946], [4.559, 6.758, 7.306], [2.892, 4.793, 9.472], [2.599, 1.981, 13.022], [2.836, 3.386, 5.334], [2.194, 7.564, 6.522], [0.848, 8.734, 9.996], [7.838, 1.337, 8.112], [1.74, 3.632, 9.165], [10.431, 8.133, 12.446], [4.456, 1.588, 6.105], [8.829, 8.875, 9.466], [7.029, 7.244, 11.152], [8.314, 0.667, 11.947], [5.766, 5.522, 9.391], [4.673, 9.628, 9.23], [4.112, 10.337, 13.193], [6.323, 2.868, 11.631], [0.028, 6.51, 5.374], [9.521, 0.517, 12.956], [10.154, 7.907, 7.527], [1.176, 8.023, 11.415], [5.563, 3.87, 5.1], [4.366, 4.037, 7.399], [1.843, 3.06, 12.08], [4.326, 9.26, 6.154], [7.028, 4.199, 5.802], [9.388, 4.788, 8.942], [2.451, 8.653, 12.143], [3.38, 8.829, 8.518], [7.637, 2.713, 6.01], [8.475, 5.773, 9.845], [4.271, 10.131, 10.646], [1.472, 2.885, 6.071], [4.139, 6.444, 11.381], [1.342, 7.497, 14.622], [7.471, 8.671, 10.336], [0.607, 7.782, 6.204], [2.859, 5.611, 10.895], [0.201, 0.11, 6.325], [10.285, 7.616, 14.007], [6.698, 4.486, 11.579], [0.435, 3.426, 12.743], [7.294, 1.864, 12.546], [6.081, 8.737, 9.471], [1.792, 2.91, 7.662], [9.182, 0.542, 6.014], [6.965, 5.72, 10.483], [7.937, 2.067, 9.479], [9.522, 5.233, 7.423], [6.468, 2.32, 10.124], [1.812, 2.642, 10.474], [10.381, 8.952, 8.759], [7.81, 1.194, 6.51], [5.103, 0.162, 6.547], [3.623, 8.076, 7.093], [0.389, 4.491, 9.402], [8.845, 1.258, 10.533], [5.194, 0.178, 8.154], [0.514, 9.245, 5.49], [6.644, 5.122, 7.097], [0.252, 3.848, 5.598], [9.777, 5.136, 5.836], [4.116, 1.448, 13.298], [2.772, 4.457, 12.09], [8.309, 4.967, 5.114], [3.806, 10.062, 20.264], [5.586, 8.786, 22.003], [5.587, 6.067, 21.819], [2.089, 7.322, 23.4], [2.088, 6.068, 21.819], [0.316, 7.424, 19.834], [0.813, 8.836, 18.466], [5.584, 2.066, 23.392], [7.379, 9.971, 20.117], [3.834, 0.773, 23.757], [5.378, 10.267, 17.716], [7.335, 9.904, 22.289], [0.336, 4.659, 22.306], [2.083, 3.541, 22.01], [8.636, 8.279, 16.849], [7.333, 3.213, 23.826], [9.083, 2.066, 23.395], [9.086, 3.544, 22.014], [0.356, 10.287, 20.057], [0.203, 3.414, 17.536], [7.009, 1.919, 19.623], [7.335, 8.468, 23.823], [2.079, 0.818, 21.806], [9.09, 6.072, 21.825], [9.083, 0.819, 21.806], [2.088, 8.788, 22.002], [2.352, 7.521, 18.267], [0.334, 3.213, 23.828], [5.584, 0.815, 21.805], [9.38, 9.83, 17.904], [3.836, 4.656, 22.299], [2.253, 1.029, 19.7], [1.162, 2.431, 18.978], [5.563, 5.977, 19.673], [3.837, 8.47, 23.821], [1.953, 6.028, 19.67], [8.926, 0.621, 19.529], [7.397, 3.441, 18.436], [8.199, 3.639, 14.508], [3.787, 5.209, 20.148], [5.587, 7.32, 23.402], [7.96, 0.799, 15.338], [1.779, 4.935, 17.987], [9.093, 2.133, 18.219], [7.333, 0.772, 23.762], [3.839, 6.025, 23.774], [7.367, 4.926, 20.139], [9.645, 6.149, 13.949], [4.271, 7.644, 13.899], [3.837, 9.904, 22.285], [0.365, 4.873, 20.219], [2.131, 10.439, 17.986], [7.337, 6.025, 23.779], [6.341, 2.731, 16.848], [9.087, 8.791, 22.011], [0.315, 4.926, 16.036], [6.805, 2.346, 14.996], [5.586, 3.54, 22.007], [0.344, 6.025, 23.782], [2.083, 2.066, 23.393], [4.035, 6.391, 16.71], [5.539, 0.405, 19.62], [10.019, 4.21, 14.367], [10.434, 2.395, 15.699], [0.338, 9.906, 22.287], [0.331, 0.771, 23.762], [9.089, 7.323, 23.407], [1.828, 6.281, 16.434], [7.336, 4.658, 22.304], [6.774, 8.048, 16.225], [3.834, 3.214, 23.823], [0.341, 8.469, 23.821], [9.205, 6.036, 19.666], [4.678, 8.526, 11.976], [3.241, 2.696, 16.599], [9.108, 4.607, 18.147], [3.664, 9.408, 16.001], [8.226, 7.255, 18.502], [5.325, 7.721, 18.95], [4.157, 5.554, 13.626], [5.445, 4.314, 14.768], [5.015, 8.168, 17.018], [9.912, 0.559, 14.903], [10.6, 7.581, 17.023], [4.038, 1.68, 18.909], [4.905, 2.524, 12.288], [4.835, 1.599, 14.752], [9.443, 8.727, 14.886], [2.83, 5.032, 15.115], [4.438, 4.288, 16.473], [3.766, 0.833, 16.936], [5.747, 4.758, 18.118], [2.704, 9.114, 14.251], [1.313, 10.365, 14.877], [7.454, 9.794, 11.56]]}, "run_times": ["melt and quench of 2 cells with the learned potential PET-MAD, 64 runs (167 atoms): 2,313 to 8,141 s each on 4 vCPUs (AMD EPYC, Intel Xeon).", "r²SCAN relaxation, 128 runs (167 atoms): 123 to 738 s each on 16 vCPUs (AMD EPYC, Intel Xeon).", "HSE06 single point, 4 runs (167 atoms): 659 to 696 s each on 16 vCPUs (AMD EPYC)."]}